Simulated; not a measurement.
{"formula": "C22H12N6NiS4", "space_group": "P-1", "property": "effective masses", "method": {"name": "r²SCAN+rVV10 without spin–orbit coupling or phonons, as the bare bands' conductivity masses, averaged over each edge's carriers at 300 K", "program": "The DFT code and BoltzTraP2 26.3.1", "known_error": "We have no test on magnets or on crystals of molecules or on bands as narrow as its electrons', whose masses depend strongly on the functional, and whose real carriers often hop as small polarons."}, "notes": ["A carrier's mass is the harmonic mean over directions.", "The distance to the next band is the least at one k-point, among the states within 0.1 eV of the edge.", "The moments are held in their order, which a real crystal may have lost at 300 K. Another order, even of nearly the same energy, can halve or double a heavy mass.", "Values are capped at 50 mₑ. A heavier mass is only rough, and the interpolation's noise can make it far too light.", "The remaining notes are on the crystal's structure and ground state.", "r²SCAN+rVV10 can choose the wrong magnetic order, or give one to a crystal that really has none."], "caution": "Some of these results are doubtful; see the notes after them.", "values": {"electron_mass_mₑ": 3.5, "electron_masses_by_direction_mₑ": {"along [10−1]": 1.3, "at 25° from [1−11]": 16, "at 16° from [110]": 19}, "electron_density_of_states_mass_mₑ": 3.3, "effective_density_of_conduction_states_at_300_K_per_cm3": 1.5e+20, "distance_to_the_next_conduction_band_of_its_spin_eV": 0.21, "hole_mass_mₑ": 2.4, "hole_masses_by_direction_mₑ": {"at 9° from [10−1]": 0.99, "at 24° from the normal to the ac plane": 4.8, "at 15° from [111]": "over 50"}, "hole_density_of_states_mass_mₑ": 3.2, "effective_density_of_valence_states_at_300_K_per_cm3": 1.5e+20, "distance_to_the_next_valence_band_of_its_spin_eV": 0.26}, "structure": {"cell": {"a": 7.261, "b": 8.066, "c": 10.028, "alpha": 71.97, "beta": 81.95, "gamma": 71.64}, "sites": [["Ni", "1a", 0, 0, 0], ["C", "2i", 0.0076, 0.7162, 0.4366], ["C", "2i", 0.1789, 0.2282, 0.6147], ["C", "2i", 0.1947, 0.2945, 0.7249], ["C", "2i", 0.3007, 0.4025, 0.1492], ["C", "2i", 0.3032, 0.7612, 0.8383], ["C", "2i", 0.3146, 0.0368, 0.4542], ["C", "2i", 0.3403, 0.1136, 0.5574], ["C", "2i", 0.4001, 0.4181, 0.2501], ["C", "2i", 0.4003, 0.6635, 0.7437], ["C", "2i", 0.4097, 0.7762, 0.9389], ["C", "2i", 0.4696, 0.9269, 0.3983], ["N", "2i", 0.1623, 0.6659, 0.4794], ["N", "2i", 0.2039, 0.3484, 0.8179], ["N", "2i", 0.3965, 0.3078, 0.0587], ["H", "2i", 0.1462, 0.4637, 0.1359], ["H", "2i", 0.1698, 0.0642, 0.4202], ["H", "2i", 0.32, 0.3059, -0.0202], ["H", "2i", 0.3232, 0.4945, 0.3226], ["H", "2i", 0.3202, 0.6518, 0.6653], ["H", "2i", 0.4463, 0.867, 0.3213], ["S", "2i", 0.0554, 0.864, 0.8396], ["S", "2i", 0.2976, 0.8927, 0.0584]], "relaxed_in": "r²SCAN+rVV10", "starting_structure": "a measured one from the Crystallography Open Database"}, "ground_state": {"method": "r²SCAN+rVV10", "program": "dft", "energy_above_hull_meV_per_atom": 278, "magnetic_order": "antiferromagnetic"}, "notes_on_the_results": {"notes": ["Holes: 0.99 mₑ at 9° from [10−1], 4.83 at 24° from the normal to the ac plane and 66 at 15° from [111], with a harmonic mean of 2.43. Their density-of-states mass, with all bands and valleys, is 3.24 mₑ. At the edge's own wavevector, the next band of its spin lies 0.31 eV lower. Among the states within 0.1 eV of the edge, that vertical distance falls to about 0.26 eV.", "The gap of these bands, 0.12 eV, is well under HSE06's, 0.41, but HSE06 can overstate the gaps of such compounds, so either may be the nearer.", "The real crystal may be a metal, without these band edges.", "The magnetic cell is twice as large as the crystal's primitive cell. That folds the bands, so the next band can be the same one, brought from another wavevector.", "The remaining notes are on the crystal's structure and ground state.", "Calculated moments can open a gap as narrow as this crystal's in one that is really a metal, as r²SCAN's do in TaSe₂, though a real gap may also be wider."]}, "run_times": {"this_property": ["r²SCAN+rVV10 single point with band energies, 5 runs (90 atoms, 96 k-points, spin-polarised): from 2.7 min (bands at 37 k-points) to 11 min (bands at 320 k-points) on 16 vCPUs, summing to 30 min.", "BoltzTraP2, band interpolation and Boltzmann transport (90 atoms, 8 bands, 527 irreducible k-points): 5 s on 4 vCPUs (AMD EPYC).", "Together these used 7.9 vCPU-hours."]}}